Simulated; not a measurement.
{"material": "Li2Sn5", "space_group": "P4/mbm (127)", "method": "Plane-wave PAW DFT in our DFT code, on a perfect, fully ordered crystal, which may really be disordered, or stable only at another pressure or temperature. The main method, r²SCAN, relaxed it at 0 K within its space group, and searched its primitive cell for a lower electronic or magnetic state. Its Fermi surface is in r²SCAN, PBEsol, LAK (the meta-GGA of Lebeda, Aschebrock and Kümmel), HSE06 and r²SCAN with spin–orbit coupling, all from that structure and any moments, with no further search. Spin–orbit coupling is left out unless it's named. The interpolated bands were cut into sheets at a row of energies, for a thermal mean at 295 K, and Chambers's formula was summed over the electrons' semiclassical orbits on them, without magnetic breakdown. Except in any section on phonons, the scattering isn't calculated. Every state is assumed to have either the same mean free path λ or the same relaxation time, whose size then cancels from the weak-field Hall coefficient. In r²SCAN, PBEsol, LAK, HSE06 and r²SCAN with spin–orbit coupling the sheets are the program's coarser ones, since the run with the usual ones failed. The Hall tensors for assumed scattering in r²SCAN, PBEsol, LAK, HSE06 and r²SCAN with spin–orbit coupling, at 295 K, and any bands' parts of them, come instead from further runs, in which our own code summed the weak-field limit of Chambers's formula over the sheets' triangles, with no orbits. Those sheets were cut at the usual accuracy.", "definitions": "The Hall tensor R is that of E = (R B) × J, and is negative for electrons. Its mean is a third of its trace. The Hall density is 1/|eR|, from that mean, and counts the carriers only for a single round pocket. ρλ is the resistivity times an equal path, and its mean is that of the mean conductivity. The Hall mobility is the size of the mean R over the mean resistivity, so in an anisotropic metal it mixes directions. It's left out where the anisotropy is extreme, or puts it above the mobility for every choice of axes. The ballistic conductance is per area of the named plane. x lies along a, y in the plane of a and b, and z at right angles to both.", "tests": "Our tests, as shares of a Hall tensor's largest component (or of 0.5e-10 m³/C, if that is more), for assumed scattering: in the main method, finer meshes and sheets moved about 4,000 metals' tensors at 0 K by a median 0.3%, about one in 100 by over 10%, and the worst by 56%. Our own sum over the triangles stands in for the orbits where the usual sheets failed, where ρλ differs over tenfold between directions, or where the tensors at 0 and 295 K lie very far apart. In PBEsol, VASP with BoltzTraP2 repeated 131 cells of up to 8 atoms within a median 2.5% for equal paths and 5% for equal times, though a tenth were over about 20% off, and the worst 73%. The finer settings moved the mean transverse magnetoresistance at 100 T nm by a median 0.3% of itself and up to 20%, where it's over 0.001%. HSE06's k-mesh is twice as coarse as the others', and neither it nor the phonons' meshes were tested.", "lab_check": "Our Hall coefficients missed their lab check, which was fixed beforehand for equal paths. In 15 nonmagnetic compounds at room temperature, two of them silicides and none an aluminide, the main method's differed from the measured ones by a median 59%, with one sign wrong, and 5 of 14 elements' signs were wrong too. For equal times the compounds' differed by 57%, with no sign wrong. With the phonons' own scattering they differed by 39%, with no sign wrong, in the 14 that gave a value. Most of the measurements are of films or were read off figures, and three doubtful ones were left out. Other studies of three of our worst misses, which we looked for only afterwards, differ from those used by up to tenfold and lie nearer to ours, so these figures may overstate our errors up to twofold.", "series": ["The Li–Sn system: Hall coefficients"], "doubts": ["Some of these results are doubtful; see the notes after them."], "with_the_phonons'_scattering": "Its phonons weren't calculated, so its stability is unchecked too.", "Hall_coefficient_at_295_K_for_assumed_scattering_1e-10_m3_C": {"r²SCAN": {"equal_mean_free_paths": {"field along a": 0.276, "field along c": -0.108, "mean": 0.148}, "equal_relaxation_times": {"field along a": 0.294, "field along c": 0.463, "mean": 0.35}}, "PBEsol": {"equal_mean_free_paths": {"field along a": 0.03, "field along c": 0.426, "mean": 0.162}, "equal_relaxation_times": {"field along a": 0.164, "field along c": 0.617, "mean": 0.315}}, "LAK": {"equal_mean_free_paths": {"field along a": 0.473, "field along c": -0.228, "mean": 0.239}, "equal_relaxation_times": {"field along a": 0.412, "field along c": 0.374, "mean": 0.399}}, "HSE06": {"equal_mean_free_paths": {"field along a": 0.151, "field along c": -0.153, "mean": 0.05}, "equal_relaxation_times": {"field along a": 0.279, "field along c": 0.488, "mean": 0.348}}, "r²SCAN with spin–orbit coupling": {"equal_mean_free_paths": {"field along a": 0.452, "field along c": 0.13, "mean": 0.345}, "equal_relaxation_times": {"field along a": 0.385, "field along c": 0.213, "mean": 0.328}}}, "its_mean_for_equal_paths": {"sign": "It's within 0.05e-10 m³/C of zero in at least one method, so its sign is unsure.", "range_across_methods_1e-10_m3_C": 0.295, "as_percent_of_their_mean_size": 160.0}, "from_that_mean": {"r²SCAN": {"sign": "as of holes", "Hall_density_1e22_per_cm3": 42.0, "Hall_density_per_atom": 9.88, "Hall_mobility_for_each_nm_of_path_cm2_V_s": 0.143}, "PBEsol": {"sign": "as of holes", "Hall_density_1e22_per_cm3": 38.5, "Hall_density_per_atom": 9.05, "Hall_mobility_for_each_nm_of_path_cm2_V_s": 0.167}, "LAK": {"sign": "as of holes", "Hall_density_1e22_per_cm3": 26.1, "Hall_density_per_atom": 6.14, "Hall_mobility_for_each_nm_of_path_cm2_V_s": 0.222}, "r²SCAN with spin–orbit coupling": {"sign": "as of holes", "Hall_density_1e22_per_cm3": 18.1, "Hall_density_per_atom": 4.25, "Hall_mobility_for_each_nm_of_path_cm2_V_s": 0.307}}, "by_band_in_r²SCAN_for_equal_paths": {"about": "The bands near the Fermi level, upwards in energy, but for those with next to no part. Two that a screw axis sticks together on a face of the zone count as one.", "bands": [{"percent_of_the_conductivity": 25.3, "part_of_the_mean_Hall_coefficient_1e-10_m3_C": 2.24}, {"percent_of_the_conductivity": 33.1, "part_of_the_mean_Hall_coefficient_1e-10_m3_C": -0.818}, {"percent_of_the_conductivity": 14.3, "part_of_the_mean_Hall_coefficient_1e-10_m3_C": -0.355}, {"percent_of_the_conductivity": 25.1, "part_of_the_mean_Hall_coefficient_1e-10_m3_C": -0.385}, {"percent_of_the_conductivity": 2.1, "part_of_the_mean_Hall_coefficient_1e-10_m3_C": -0.535}]}, "magnetoresistance": {"about": "The rise of the resistivity in a field, in % and to no finer than 0.001, for equal paths. It depends only on the field times the path. A mean is over fields and currents along x, y and z. These values have no lab check.", "transverse_mean": {"r²SCAN": {"100 T nm": 7.5, "1000 T nm": 110.0}, "PBEsol": {"100 T nm": 8.5, "1000 T nm": 120.0}, "LAK": {"100 T nm": 7.0, "1000 T nm": 110.0}, "HSE06": {"100 T nm": 7.7, "1000 T nm": 110.0}, "r²SCAN with spin–orbit coupling": {"100 T nm": 8.3, "1000 T nm": 150.0}}, "longitudinal_mean": {"r²SCAN": {"100 T nm": 3.7, "1000 T nm": 46.0}, "PBEsol": {"100 T nm": 4.1, "1000 T nm": 47.0}, "LAK": {"100 T nm": 3.6, "1000 T nm": 45.0}, "HSE06": {"100 T nm": 3.8, "1000 T nm": 46.0}, "r²SCAN with spin–orbit coupling": {"100 T nm": 3.2, "1000 T nm": 39.0}}, "in_r²SCAN_at_100_T_nm": {"field along x": {"current along x": 5.0, "current along y": 8.2, "current along z": 6.3}, "field along y": {"current along x": 8.2, "current along y": 5.0, "current along z": 6.3}, "field along z": {"current along x": 7.9, "current along y": 7.9, "current along z": 1.1}}}, "Fermi_surface": {"r²SCAN": {"rho_lambda_1e-16_ohm_m2": {"along a": 10.6, "along c": 10.1, "mean": 10.4}, "mean_speed_1e5_m_s": 12.4, "ballistic_conductance_1e15_S_m2": {"(001)": 0.646, "(100)": 0.696, "(110)": 0.633, "(101)": 0.675, "(111)": 0.699}}, "PBEsol": {"rho_lambda_1e-16_ohm_m2": {"along a": 9.89, "along c": 9.42, "mean": 9.73}, "mean_speed_1e5_m_s": 12.1, "ballistic_conductance_1e15_S_m2": {"(001)": 0.698, "(100)": 0.741, "(110)": 0.679, "(101)": 0.724, "(111)": 0.749}}, "LAK": {"rho_lambda_1e-16_ohm_m2": {"along a": 10.9, "along c": 10.5, "mean": 10.7}, "mean_speed_1e5_m_s": 12.4, "ballistic_conductance_1e15_S_m2": {"(001)": 0.623, "(100)": 0.675, "(110)": 0.615, "(101)": 0.653, "(111)": 0.676}}, "HSE06": {"rho_lambda_1e-16_ohm_m2": {"along a": 10.4, "along c": 9.95, "mean": 10.2}, "mean_speed_1e5_m_s": 13.4, "ballistic_conductance_1e15_S_m2": {"(001)": 0.658, "(100)": 0.708, "(110)": 0.646, "(101)": 0.686, "(111)": 0.711}}, "r²SCAN with spin–orbit coupling": {"rho_lambda_1e-16_ohm_m2": {"along a": 11.7, "along c": 10.4, "mean": 11.2}, "mean_speed_1e5_m_s": 11.7, "ballistic_conductance_1e15_S_m2": {"(001)": 0.625, "(100)": 0.633, "(110)": 0.579, "(101)": 0.646, "(111)": 0.665}}}, "at_0_K": {"Hall_coefficient_1e-10_m3_C": {"r²SCAN": {"equal_mean_free_paths": {"field along a": -0.037, "field along c": -0.07, "mean": -0.048}, "equal_relaxation_times": {"field along a": 0.249, "field along c": 0.558, "mean": 0.352}}}, "largest_change_of_a_component_with_finer_meshes_and_sheets_in_r²SCAN": {"equal_mean_free_paths": {"1e-10_m3_C": 0.004, "percent_of_the_largest_component": 6.1}, "equal_relaxation_times": {"1e-10_m3_C": 0.008, "percent_of_the_largest_component": 1.5}}}, "copper_calculated_likewise": {"Hall_coefficient_at_295_K_1e-10_m3_C": {"with_the_phonons'_scattering": {"r²SCAN": -0.399, "PBEsol": -0.389, "RPBE": -0.477}, "equal_mean_free_paths": {"r²SCAN": -0.357, "PBEsol": -0.358, "LAK": -0.35, "HSE06": -0.375}, "equal_relaxation_times": {"r²SCAN": -0.452, "PBEsol": -0.453, "LAK": -0.444, "HSE06": -0.472}}, "transverse_magnetoresistance_at_100_T_nm_percent": {"r²SCAN": 0.027, "PBEsol": 0.027, "LAK": 0.027, "HSE06": 0.028}}, "structure_in_r²SCAN": {"conventional_cell": {"lengths_A": [10.2894, 10.2894, 3.1075], "angles_deg": [90.0, 90.0, 90.0]}, "primitive_vectors_A": [[10.2894, 0.0, 0.0], [0.0, 10.2894, 0.0], [0.0, 0.0, 3.1075]], "fractional_sites": [["Li", 0.1753, 0.6753, 0.0], ["Li", 0.8247, 0.3247, 0.0], ["Li", 0.3247, 0.1753, 0.0], ["Li", 0.6753, 0.8247, 0.0], ["Sn", 0.0, 0.5, 0.5], ["Sn", 0.5, 0.0, 0.5], ["Sn", 0.0684, 0.2052, 0.5], ["Sn", 0.9316, 0.7948, 0.5], ["Sn", 0.7948, 0.0684, 0.5], ["Sn", 0.2052, 0.9316, 0.5], ["Sn", 0.4316, 0.7052, 0.5], ["Sn", 0.5684, 0.2948, 0.5], ["Sn", 0.7052, 0.5684, 0.5], ["Sn", 0.2948, 0.4316, 0.5]]}, "notes_on_the_results": {"doubts": ["For a field along at least one axis, the Hall coefficient's sign depends on the scattering.", "In r²SCAN its bands' parts of the mean Hall coefficient for equal paths nearly cancel, so unequal scattering could change even its sign."]}, "run_times": ["r²SCAN relaxation of the crystal, with a search for lower electronic states, in our DFT code (14 atoms): 66 s on 32 vCPUs (AMD EPYC).", "r²SCAN Fermi sheets at 295 K, with their orbits in a magnetic field, in our DFT code, in which at least one calculation stopped for want of memory, 2 runs: 71 to 222 s each on 16 vCPUs (Intel Xeon).", "r²SCAN Fermi sheets at 295 K, with their orbits in a magnetic field, in our DFT code (14 atoms): 177 s on 32 vCPUs (AMD EPYC).", "r²SCAN Fermi sheets at 0 K, with their orbits in a magnetic field, in our DFT code (14 atoms): 91 s on 16 vCPUs (AMD EPYC 9755).", "PBEsol Fermi sheets at 295 K, with their orbits in a magnetic field, in our DFT code, in which at least one calculation stopped for want of memory, 2 runs: 67 to 78 s each on 16 vCPUs (Intel Xeon).", "PBEsol Fermi sheets at 295 K, with their orbits in a magnetic field, in our DFT code, in which at least one calculation stopped for want of memory: 75 s on 32 vCPUs (Intel Xeon).", "PBEsol Fermi sheets at 295 K, with their orbits in a magnetic field, in our DFT code (14 atoms): 278 s on 32 vCPUs (Intel Xeon).", "LAK Fermi sheets at 295 K, with their orbits in a magnetic field, in our DFT code, in which at least one calculation stopped for want of memory: 122 s on 16 vCPUs (Intel Xeon).", "LAK Fermi sheets at 295 K, with their orbits in a magnetic field, in our DFT code (14 atoms): 302 s on 16 vCPUs (Intel Xeon).", "HSE06 Fermi sheets at 295 K, with their orbits in a magnetic field, in our DFT code, in which at least one calculation stopped for want of memory, 2 runs: 48 to 129 s each on 16 vCPUs (AMD EPYC, Intel Xeon).", "HSE06 Fermi sheets at 295 K, with their orbits in a magnetic field, in our DFT code (14 atoms): 145 s on 32 vCPUs (AMD EPYC).", "r²SCAN with spin–orbit coupling Fermi sheets at 295 K, with their orbits in a magnetic field, in our DFT code, in which at least one calculation stopped for want of memory, 2 runs: 98 to 448 s each on 16 vCPUs (AMD EPYC, Intel Xeon).", "r²SCAN with spin–orbit coupling Fermi sheets at 295 K, with their orbits in a magnetic field, in our DFT code (14 atoms): 168 s on 32 vCPUs (Intel Xeon).", "r²SCAN Fermi sheets at 0 K, with their orbits in a magnetic field, in our DFT code, in which at least one calculation stopped for want of memory: 292 s on 16 vCPUs (Intel Xeon).", "r²SCAN Fermi sheets at 0 K, with their orbits in a magnetic field, in our DFT code (14 atoms): 188 s on 32 vCPUs (Intel Xeon).", "r²SCAN Fermi sheets at 295 K, for the sum over their triangles, in our DFT code, in which at least one calculation stopped for want of memory: 43 s on 16 vCPUs (AMD EPYC).", "r²SCAN Fermi sheets at 295 K, for the sum over their triangles, in our DFT code (14 atoms): 1,081 s on 32 vCPUs (Intel Xeon).", "PBEsol Fermi sheets at 295 K, for the sum over their triangles, in our DFT code, in which at least one calculation stopped for want of memory: 87 s on 16 vCPUs (Intel Xeon).", "PBEsol Fermi sheets at 295 K, for the sum over their triangles, in our DFT code, in which at least one calculation stopped for want of memory: 34 s on 32 vCPUs (AMD EPYC).", "PBEsol Fermi sheets at 295 K, for the sum over their triangles, in our DFT code (14 atoms): 3,563 s on 32 vCPUs (Intel Xeon).", "LAK Fermi sheets at 295 K, for the sum over their triangles, in our DFT code, in which at least one calculation stopped for want of memory: 46 s on 16 vCPUs (AMD EPYC).", "LAK Fermi sheets at 295 K, for the sum over their triangles, in our DFT code (14 atoms): 1,262 s on 32 vCPUs (Intel Xeon).", "HSE06 Fermi sheets at 295 K, for the sum over their triangles, in our DFT code, in which at least one calculation stopped for want of memory: 84 s on 16 vCPUs (AMD EPYC).", "HSE06 Fermi sheets at 295 K, for the sum over their triangles, in our DFT code (14 atoms): 1,131 s on 32 vCPUs (AMD EPYC).", "r²SCAN with spin–orbit coupling Fermi sheets at 295 K, for the sum over their triangles, in our DFT code, in which at least one calculation stopped for want of memory: 95 s on 16 vCPUs (AMD EPYC).", "r²SCAN with spin–orbit coupling Fermi sheets at 295 K, for the sum over their triangles, in our DFT code, in which at least one calculation stopped for want of memory: 298 s on 32 vCPUs (Intel Xeon).", "r²SCAN with spin–orbit coupling Fermi sheets at 295 K, for the sum over their triangles, in our DFT code (14 atoms): 1,639 s on 32 vCPUs (AMD EPYC)."]}